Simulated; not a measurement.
{"formula": "Fe13Ge2", "space_group": "P-1", "property": "plasma frequency and Fermi velocity", "method": {"name": "r²SCAN", "program": "The DFT code and BoltzTraP2 26.3.1", "known_error": "In our tests on 28 metals, its plasma frequencies missed the measured ones by 13% in the median and were mostly too high, most of all in the magnets Fe and FeSn, at 1.7 and 2.6 times the measured."}, "notes": ["The sums over the Fermi surface are at 300 K, without spin–orbit coupling. The plasma frequency is Drude's, unscreened. All electrons are taken to have one mean free path λ, which isn't calculated. Correlations that make electrons heavier are left out.", "These are the figures of the magnetic order that is given, and can change much with that order.", "The remaining notes are on the crystal's structure and ground state.", "r²SCAN puts the magnetic metals Cr, Fe and Co too low in energy beside many of their compounds, so one that has been made can seem unstable, most of all where that element is among its competing phases.", "r²SCAN can give a metal moments that are too large, or that the real one lacks, and can choose the wrong order."], "caution": "Some of these results are doubtful; see the notes after them.", "structure": {"cell": {"a": 4.716, "b": 6.432, "c": 6.52, "alpha": 66.79, "beta": 81.51, "gamma": 82.41}, "sites": [["Fe", "1a", 0, 0, 0], ["Fe", "2i", 0.1336, 0.8041, 0.4659], ["Fe", "2i", 0.1978, 0.2038, 0.1991], ["Fe", "2i", 0.277, 0.606, 0.9281], ["Fe", "2i", 0.3349, 0.0043, 0.6662], ["Fe", "2i", 0.4066, 0.3996, 0.3988], ["Fe", "2i", 0.4562, 0.8035, 0.131], ["Ge", "2i", 0.0718, 0.3973, 0.7441]], "relaxed_in": "r²SCAN", "starting_structure": "a calculated one from the Alexandria database"}, "values": {"plasma_frequency_eV": 4.03, "rms_fermi_velocity_1e5_m_per_s": 3.82, "resistivity_times_mean_free_path_1e-16_ohm_m2": 14.3, "lowest_plasma_frequency_eV": 3.87, "highest_plasma_frequency_eV": 4.19, "resistivity_times_mean_free_path_along_best_axis_1e-16_ohm_m2": 13.2, "resistivity_times_mean_free_path_along_worst_axis_1e-16_ohm_m2": 15.6, "spin_polarisation_of_current_percent": 65}, "ground_state": {"method": "r²SCAN", "program": "dft", "energy_above_hull_meV_per_atom": 11, "magnetic_order": "ferromagnetic"}, "notes_on_the_results": {"notes": ["The plasma frequency is 4.19 eV at 15° from a, 4.01 at 18° from the normal to the ac plane and 3.87 at 18° from c, with a root mean square of 4.03.", "The resistivity times λ is 13.2 × 10⁻¹⁶ Ω m² at 18° from a, 14.3 at 16° from the normal to the ab plane and 15.6 at 22° from b, with a harmonic mean of 14.3.", "The mean plasma frequency is 3.67 eV for the majority spin and 1.67 eV for the minority spin, which add in squares. In these sums the two spins have 0.17 and 0.34 states per eV and atom, with root-mean-square velocities of 5.97 and 1.95 × 10⁵ m/s. With one relaxation time, the current's spin polarisation is 65%, in favour of the majority spin.", "A check of the slopes at some points suggests that the interpolation makes the plasma frequency about 3% too low."]}, "run_times": {"this_property": ["r²SCAN single point with band energies, 78 runs (15 atoms, 528 k-points, spin-polarised): from 71 s to 2.9 min (both of those: bands at 281 k-points) on 16 vCPUs (AMD EPYC), summing to 2.1 h.", "BoltzTraP2, band interpolation and Boltzmann transport, 3 runs (15 atoms, 17 bands): from 9 s (212 irreducible k-points) to 24 s (1,651 irreducible k-points) on 4 vCPUs (AMD EPYC), summing to 46 s.", "BoltzTraP2, band interpolation and Boltzmann transport, 2 runs (15 atoms, 17 bands): 61 s (4,484 irreducible k-points) and 8.0 min (12,676 irreducible k-points) on 32 vCPUs.", "Together these used 38 vCPU-hours."]}}